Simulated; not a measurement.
{"film": "amorphous HfAl₂O₅", "guest": "Ir", "charge": "0", "method": "Plane-wave PAW DFT in our DFT code, at Γ, in fixed periodic cells with one added atom of the guest. Many starts were proposed by a learned potential, and r²SCAN found every structure here, with a cutoff of 330 eV, coarse grids and a held total spin. Energies are single points at those structures, with a free spin and the program's search for lower electronic states, in r²SCAN, r²SCAN+rVV10 and PBEsol at 570 eV, and in HSE06 and DD-PBE0 at 510 eV. (The cutoffs are smooth, and the program's warnings quote their upper ends, 10% higher.) Another method may prefer another site, spin or path than r²SCAN's. DD-PBE0 is PBE0 with 1/ε∞ of exact exchange, here 0.3. A full shell with a wide gap was tested for a magnetic state only in r²SCAN. There is no spin–orbit coupling, and no thermal or zero-point term. A cell's highest filled and lowest empty Kohn–Sham levels are given where they lie at the guest, shifted for its images, which can put them outside the gap.", "cells": "The film is modelled by 6 periodic cells, with no surface, which were chosen from 8 for a low energy and a wide gap. First the learned potential PET-MAD-S 1.6 quenched them from the melt at a median rate of about 70 K/ps, with springs to keep hot anions from pairing. r²SCAN, in an earlier build of our DFT code, then aged each by keeping whichever of over 100 local disturbances lowered it, and r²SCAN+rVV10 relaxed it to zero stress. This record uses 2 of them.", "check_against_measurements": "This film and charge haven't been checked. In the method's main check, which it missed, singly charged ions' barriers in SiO₂ and As₂Se₃ were about a quarter too low. Six looser comparisons were from 56% too low to 31% too high, and four disputed or doubtful measurements were missed by factors of 2 to 9.", "known_errors": "Cells' barriers scatter by a median 21% of their mean. A missed chain leaves a barrier too high, and a missed site too low. Searched twice as hard from another seed, 11 barriers under 2.8 eV moved by a mean of 7% (37% at worst). Higher ones are usually too high: 11 moved by a mean of 12% (39% at worst), mostly downwards. The RPA, at r²SCAN's structures, differed from 113 full shells' barriers by a mean of 4%, and VASP's r²SCAN from 14 barriers by 1%. In cells four times as large, 9 barriers at charge +1 moved by a mean of 1.4%, and 3 other saddles weren't found again. Real films have rarer and deeper traps, and other defects, than a few small cells do.", "film_alone": {"atoms_in_a_cell": {"Al": 28, "Hf": 14, "O": 70}, "density_g_per_cm3": 5.83, "r²SCAN_permittivity_at_Γ_as_a_median_of_three_cells": {"static": 13.56, "optical": 3.38}, "gap_at_Γ_eV": {"r²SCAN": 4.77, "r²SCAN+rVV10": 4.72, "PBEsol": 4.12, "HSE06": 5.89, "DD-PBE0": 7.15}}, "definitions": "A cell's barrier is the highest top on the lowest chain of hops found that takes the guest from its lowest site to a site at least 10 Å away, and counts from the lowest site. The search, in r²SCAN, pulled the guest from the low sites in many directions, ran elastic bands between some of them, converged the saddles that mattered, and relaxed to both sides of each. The other methods were run only at the first site and r²SCAN's one or two highest tops, so they can miss their own highest. It's that atom's own barrier, with no field and no other defect. The charge is the whole cell's, and the barrier has no correction for its images. The film's strain energy is that of its atoms as they stand, with the guest taken away, over the untouched film. Its lasting change compares the last site with the first, each emptied and relaxed. Two of the film's atoms count as bonded up to 0.33 Å over their covalent radii's sum, unless both are Si, Ge, B or P and they share two or more N, O or C neighbours. A bond is listed as broken or made only if their distance also changes by over 0.5 Å, and a metal's contacts with metals, Si or Ge aren't listed.", "this_charge's_mean_energy_over_the_stablest_at_mid-gap_eV": {"HSE06": 1.08}, "methods_spread_percent_of_r²SCAN's": 10, "methods_agree_on_the_cells'_order": true, "by_cell": {"cell 1": {"search": "6 paths that a learned potential proposed, 671 pulls and 18 bands met 280 sites and 78 converged saddles, in 22,847 force calls, of which the last 4,420 gained little or nothing.", "r²SCAN": {"lowest_site": {"film's_bonds_changed": {"broken": {"Al–O": 14, "Hf–O": 5}, "made": {"Al–O": 8, "Hf–O": 4}}, "neighbours_Å": "O 1.96, O 2.19, O 2.29, Hf 2.59", "guest's_Bader_charge_e": -0.08, "cell's_moment_μB": 1.0, "guest's_Hirshfeld_moment_μB": 0.67, "highest_filled_level": {"over_the_film's_valence_edge_eV": 1.65, "share_on_the_guest": 0.51}, "lowest_empty_level": {"over_the_film's_valence_edge_eV": 3.5, "share_on_the_guest": 0.59}, "film's_strain_energy_eV": 1.63}, "highest_top": {"distance_from_the_lowest_site_Å": 4.2, "film's_bonds_changed_since_then": {"broken": {"Al–O": 7, "Hf–O": 2}, "made": {"Al–O": 5, "Hf–O": 3}}, "neighbours_Å": "O 1.98, O 2.14, O 2.29, Al 2.55, O 2.63", "guest's_Bader_charge_e": -0.22, "cell's_moment_μB": 1.0, "guest's_Hirshfeld_moment_μB": 0.68, "highest_filled_level": {"over_the_film's_valence_edge_eV": 1.63, "share_on_the_guest": 0.61}, "lowest_empty_level": {"over_the_film's_valence_edge_eV": 3.19, "share_on_the_guest": 0.55}, "film's_strain_energy_eV": 2.87, "atoms_within_3.6_Å_of_the_guest_xyz": "O -0.64 -0.14 1.87; O -0.43 -1.27 -1.68; O 1.27 -1.78 0.67; Al 0.11 2.50 -0.53; O -2.58 0.30 -0.40; O 1.01 1.63 -1.93; Al -2.40 -0.16 1.31; Hf 0.58 1.51 2.23; Al 2.70 -1.15 -0.16; Al -2.15 -0.44 -2.02; Hf 0.78 -0.14 -2.89; O -0.62 2.84 1.15; O 3.18 0.45 0.47; O 2.40 -1.20 -1.90; Hf 0.10 -3.28 -0.27; O -1.21 0.75 -3.00; Hf 0.42 -1.89 2.78; O 1.57 -0.24 3.18"}, "hops": [{"top_eV": 2.05, "neighbours_at_the_top_Å": "O 1.96, O 2.20, Al 2.40, Hf 2.64", "next_site_eV": 0.16, "guest_moves_Å": 0.1, "film's_largest_move_Å": 1.2, "lesser_sites_passed": 1}, {"top_eV": 2.83, "next_site_eV": 1.62, "guest_moves_Å": 3.4, "film's_largest_move_Å": 1.8, "lesser_sites_passed": 9}, {"top_eV": 2.99, "neighbours_at_the_top_Å": "O 1.98, O 2.14, O 2.29, Al 2.55, O 2.63", "next_site_eV": 1.03, "neighbours_there_Å": "O 2.00, O 2.03, Al 2.53, O 2.58, Hf 2.62, Al 3.12", "guest_moves_Å": 1.7, "film's_largest_move_Å": 1.0}, {"top_eV": 2.91, "neighbours_at_the_top_Å": "O 2.19, O 2.27, O 2.38, O 2.43, Al 2.52, Hf 2.59", "next_site_eV": 0.43, "neighbours_there_Å": "O 1.94, O 2.07, Al 2.59", "guest_moves_Å": 3.1, "film's_largest_move_Å": 1.6, "lesser_sites_passed": 4}, {"top_eV": 2.29, "neighbours_at_the_top_Å": "O 2.07, O 2.28, O 2.34, O 2.50, Hf 2.66, Hf 3.06", "next_site_eV": 1.16, "guest_moves_Å": 2.6, "film's_largest_move_Å": 1.3, "lesser_sites_passed": 2}, {"top_eV": 2.92, "neighbours_at_the_top_Å": "O 2.00, O 2.14, O 2.19, Al 2.28", "next_site_eV": 2.09, "guest_moves_Å": 2.8, "film's_largest_move_Å": 0.9, "lesser_sites_passed": 3}], "film's_bonds_changed_at_the_end": {"broken": {"Al–O": 8, "Hf–O": 4}, "made": {"Al–O": 13, "Hf–O": 5}}, "lasting_change_in_the_film_eV": 0.85}}}, "doubts": ["Some of these results are doubtful; see the notes after them."], "notes_on_the_results": {"doubts": ["In cell 1 the guest leaves the film damaged, so a lower way probably exists, which may be a collective one."]}, "run_times": ["further relaxations at one charge, in r²SCAN at the searches' cutoff, in our DFT code, 2 runs (113 atoms): 130 to 143 s each on one H100.", "a stretch of the search for hops, in r²SCAN at the searches' cutoff, in our DFT code, 8 runs (113 atoms): 707 to 3,212 s each on one H100.", "searches for saddles and their ends with a learned potential, and not DFT, 6 runs (113 atoms): 244 to 874 s each on one shared H100.", "saddles from proposed paths, in r²SCAN at the searches' cutoff, in our DFT code, 3 runs (113 atoms): 73 to 290 s each on one H100.", "bands that could complete a lower chain, in r²SCAN at the searches' cutoff, in our DFT code (113 atoms): 83 s on one H100.", "single points in r²SCAN, with the search for lower states, in our DFT code, 9 runs (112 to 113 atoms): 140 to 588 s each on 8 vCPUs (AMD EPYC 9755, Intel Xeon 6975P-C).", "single points in r²SCAN, then r²SCAN+rVV10, then PBEsol, with the search for lower states, in our DFT code, 5 runs (113 atoms): 176 to 268 s each on 8 vCPUs (AMD EPYC 9755).", "single points in HSE06, then DD-PBE0, with the search for lower states, in our DFT code, 5 runs (113 atoms): 29 to 58 s each on one H100.", "relaxations of the film with the guest taken out, in r²SCAN at the searches' cutoff, in our DFT code, 3 runs (112 atoms): 185 to 442 s each on 4 vCPUs (AMD EPYC 9755)."]}